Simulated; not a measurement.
{"formula": "RbPdPS4", "space_group": "I4/mcm", "property": "relaxed structure and formation energy", "method": {"name": "r²SCAN+rVV10", "program": "dft"}, "notes": ["A learned potential took the relaxation's first steps, and DFT finished it. No distortion of lower symmetry was looked for, except any that an order of spins or orbitals brings, so the crystal may be unstable against one.", "The hull is built from a list of measured and predicted phases of these elements, in the same method. Most of those were relaxed by a learned potential and then loosely by DFT, which in a few left the potential's cell as it was.", "In our tests the cohesive energies of 22 transition metals missed by 0.4 eV per atom on average, and a compound carries its elements' errors in proportion.", "Our list of phases has no other structure of this formula, so none was compared.", "The gap in r²SCAN+rVV10 is typically 20 to 30% too narrow, by our tests."], "values": {"formation_energy_eV_per_atom": -0.727, "energy_above_hull_meV_per_atom": 0, "cohesive_energy_eV_per_atom": 3.75, "band_gap_eV": 1.62, "gap_is_direct": false, "least_direct_gap_eV": 1.74, "density_g_per_cm3": 2.91, "volume_Å3_per_atom": 28.67, "magnetic_order": "none", "dimensions_of_bonding": 3, "is_polar": false, "nearest_neighbours_Å": {"P–S": 2.05, "Pd–S": 2.33, "Rb–S": 3.41}, "neighbours": {"Rb": "8 S at 3.41 Å", "Pd": "4 S at 2.33 Å [PdS₄ square, angles 84 to 96°]", "P": "4 S at 2.05 Å", "S": "1 P at 2.05 Å, 1 Pd at 2.33 Å (P–S–Pd 89°) and 2 Rb at 3.41 Å"}, "lowest_mixture_of_other_formulas": [{"formula": "Rb2PdP2S6", "space_group": "Pnma", "share_of_atoms": 0.786, "formation_energy_eV_per_atom": -0.827, "structure_is_by_analogy": true}, {"formula": "PdS2", "space_group": "Pbca", "share_of_atoms": 0.214, "formation_energy_eV_per_atom": -0.343, "structure_is_from": "the Materials Project"}], "energy_above_that_mixture_meV_per_atom": -4}, "structure": {"cell": {"a": 8.073, "c": 12.316}, "sites": [["Rb", "4a", 0, 0, 0.25], ["Pd", "4d", 0, 0.5, 0], ["P", "4b", 0, 0.5, 0.25], ["S", "16l", 0.1363, 0.6363, 0.1413]], "relaxed_in": "r²SCAN+rVV10", "before_relaxation": {"source": "a calculated one, made by putting other elements into a structure from the Materials Project or the Crystallography Open Database and relaxing it with the learned potential PET-OMat", "space_group": "I4/mcm", "cell": {"a": 8.493, "c": 12.424}, "sites": [["Rb", "4a", 0, 0, 0.25], ["Pd", "4d", 0, 0.5, 0], ["P", "4b", 0, 0.5, 0.25], ["S", "16l", 0.1296, 0.6296, 0.1418]]}}, "notes_on_the_results": {"notes": ["Through its 4 S, Pd shares edges with 2 P. Through its 4 S, P shares edges with 2 Pd. That count leaves out Rb.", "The formation energy is relative to bcc Rb, fcc Pd (ferromagnetic in r²SCAN+rVV10, unlike the real metal; the moments lower that metal by about 10 meV per Pd atom), black P (measured enthalpies usually start from red P or else from white P, which lies higher) and orthorhombic S₈.", "The relaxed crystal is itself among the listed phases, one from OQMD.", "No moments survive from a start with parallel spins.", "The band gap is indirect, from the zone-boundary point k = (0, 0, 1) to the zone-boundary point k = (0.5, 0.5, 0). The least direct gap lies at the zone-boundary point k = (0.5, 0.5, 0). Here k is in the reciprocal axes of the conventional cell."], "on_the_method": {"known_error": "On compounds with a large volume per atom in our tests, it missed measured formation enthalpies by 0.06 eV per atom and volumes by 1.7% on average. Its competing phases and elements may have used any of our builds. Put on one zero, their energies agreed within 0.13 meV per atom in nine of ten, but about one magnetic run in fifty ended in another state."}}, "run_times": {"relaxation_and_ground_state": ["The learned potential PET-MAD, first guess at the structure, which DFT may not use (14 atoms): 13 s on 4 vCPUs (Intel Xeon).", "r²SCAN+rVV10 single point, 2 runs (14 atoms): 13 s (5×5×5 k-mesh) and 18 s (3×3×3 k-mesh, spin-polarised) on 4 vCPUs (Intel Xeon).", "r²SCAN+rVV10 relaxation (14 atoms, 3×3×3 k-mesh, 6 steps): 18 s on 4 vCPUs (Intel Xeon).", "r²SCAN+rVV10 single point with band energies (14 atoms, 3×3×3 k-mesh, bands at 37 k-points): 7 s on 16 vCPUs (AMD EPYC).", "r²SCAN+rVV10 single point with band energies (14 atoms, 3×3×3 k-mesh, bands at 22 k-points): 15 s on 4 vCPUs (Intel Xeon).", "Together these used 7.0 vCPU-minutes."]}}